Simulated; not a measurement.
{"formula": "Cu2Fe3P6TeO24", "space_group": "P1", "property": "electric field gradients and quadrupole couplings", "method": {"name": "r²SCAN+U (U = 3 eV on Cu and 2.5 eV on Fe)", "program": "dft", "known_error": "In our tests on 74 crystals, none a known magnet or with a U, 83 quadrupole couplings lay typically 10% from the measured ones, but small ones can be far off, and in four salts with nearly degenerate d orbitals Fe's Mössbauer splittings were mostly 1.6 to 3 times too large."}, "notes": ["The gradients are for atoms at rest. Vzz is the tensor's principal value of largest size. A coupling is the size of eQVzz/h, for the isotope's tabulated quadrupole moment Q (Stone, IAEA, INDC(NDS)-0833, 2021). A site's number counts its element's sites in the structure's order.", "Spin–orbit coupling is left out, which can move the gradients at and beside Te. In our tests it moved some heavy elements' by next to nothing, and Bi's in Bi₂Se₃ by over half.", "The gradients are those of the magnetic state, whose order, uneven filling of the orbitals or slight distortion can give a site a gradient or an asymmetry that the structure's symmetry forbids. Where it makes a site's atoms differ, the largest is given. An NQR line leaves out the hyperfine field of that order, which would split it.", "The remaining notes are on the crystal's structure and ground state.", "In our tests on ten oxides and oxychlorides of divalent Cu, the gap in r²SCAN with a U missed measured ones by 0.4 eV on average, and was from 1.0 too narrow to 0.4 too wide.", "r²SCAN+U can choose the wrong magnetic order, or give one to a crystal that really has none.", "Where Cu is beyond divalent, the gap and the moments can be false: r²SCAN with a U gave both to LaCuO₃, whose films are paramagnetic metals (Wang et al., arXiv:2504.07369, 2025).", "With a U, an order of the d orbitals can distort a crystal far more than it really does."], "caution": "Some of these results are doubtful; see the notes after them.", "values": {"sites": {"Cu1": {"Vzz_1e21_V_per_m2": -10.9, "asymmetry": 0.2, "Vzz_axis": "at 85° to its shortest bond (to O)", "isotope": "63Cu", "quadrupole_coupling_size_MHz": 58.2, "highest_NQR_line_MHz": 29.3}, "Cu2": {"Vzz_1e21_V_per_m2": 6.77, "asymmetry": 0.84, "Vzz_axis": "at 80° to its shortest bond (to O)", "isotope": "63Cu", "quadrupole_coupling_size_MHz": 36.0, "highest_NQR_line_MHz": 20.0}, "Fe1": {"Vzz_1e21_V_per_m2": -2.34, "asymmetry": 0.82}, "Fe2": {"Vzz_1e21_V_per_m2": 4.22, "asymmetry": 0.27}, "Fe3": {"Vzz_1e21_V_per_m2": -3.83, "asymmetry": 0.67}, "P1": {"Vzz_1e21_V_per_m2": 4.36, "asymmetry": 0.71}, "P2": {"Vzz_1e21_V_per_m2": 5.08, "asymmetry": 0.09}, "P3": {"Vzz_1e21_V_per_m2": 6.28, "asymmetry": 0.38}, "P4": {"Vzz_1e21_V_per_m2": 4.97, "asymmetry": 0.85}, "P5": {"Vzz_1e21_V_per_m2": -3.99, "asymmetry": 0.5}, "P6": {"Vzz_1e21_V_per_m2": 4.15, "asymmetry": 0.16}, "Te": {"Vzz_1e21_V_per_m2": -2.67, "asymmetry": 0.85}, "O1": {"Vzz_1e21_V_per_m2": 8.5, "asymmetry": 0.98, "isotope": "17O", "quadrupole_coupling_size_MHz": 5.26, "highest_NQR_line_MHz": 1.4}, "O2": {"Vzz_1e21_V_per_m2": 9.21, "asymmetry": 0.42, "isotope": "17O", "quadrupole_coupling_size_MHz": 5.7, "highest_NQR_line_MHz": 1.65}, "O3": {"Vzz_1e21_V_per_m2": 16.7, "asymmetry": 0.21, "isotope": "17O", "quadrupole_coupling_size_MHz": 10.4, "highest_NQR_line_MHz": 3.08}, "O4": {"Vzz_1e21_V_per_m2": 9.34, "asymmetry": 0.36, "isotope": "17O", "quadrupole_coupling_size_MHz": 5.78, "highest_NQR_line_MHz": 1.69}, "O5": {"Vzz_1e21_V_per_m2": 9.27, "asymmetry": 0.69, "isotope": "17O", "quadrupole_coupling_size_MHz": 5.74, "highest_NQR_line_MHz": 1.6}, "O6": {"Vzz_1e21_V_per_m2": 9.33, "asymmetry": 0.93, "isotope": "17O", "quadrupole_coupling_size_MHz": 5.77, "highest_NQR_line_MHz": 1.55}, "O7": {"Vzz_1e21_V_per_m2": 10.5, "asymmetry": 0.15, "isotope": "17O", "quadrupole_coupling_size_MHz": 6.5, "highest_NQR_line_MHz": 1.94}, "O8": {"Vzz_1e21_V_per_m2": 9.44, "asymmetry": 0.14, "isotope": "17O", "quadrupole_coupling_size_MHz": 5.84, "highest_NQR_line_MHz": 1.75}, "O9": {"Vzz_1e21_V_per_m2": 9.97, "asymmetry": 0.04, "isotope": "17O", "quadrupole_coupling_size_MHz": 6.17, "highest_NQR_line_MHz": 1.85}, "O10": {"Vzz_1e21_V_per_m2": 9.94, "asymmetry": 0.25, "isotope": "17O", "quadrupole_coupling_size_MHz": 6.15, "highest_NQR_line_MHz": 1.82}, "O11": {"Vzz_1e21_V_per_m2": 9.3, "asymmetry": 0.35, "isotope": "17O", "quadrupole_coupling_size_MHz": 5.76, "highest_NQR_line_MHz": 1.69}, "O12": {"Vzz_1e21_V_per_m2": 10.0, "asymmetry": 0.08, "isotope": "17O", "quadrupole_coupling_size_MHz": 6.19, "highest_NQR_line_MHz": 1.86}, "O13": {"Vzz_1e21_V_per_m2": 10.4, "asymmetry": 0.03, "isotope": "17O", "quadrupole_coupling_size_MHz": 6.41, "highest_NQR_line_MHz": 1.92}, "O14": {"Vzz_1e21_V_per_m2": 15.4, "asymmetry": 0.32, "isotope": "17O", "quadrupole_coupling_size_MHz": 9.53, "highest_NQR_line_MHz": 2.8}, "O15": {"Vzz_1e21_V_per_m2": 9.09, "asymmetry": 0.21, "isotope": "17O", "quadrupole_coupling_size_MHz": 5.63, "highest_NQR_line_MHz": 1.67}, "O16": {"Vzz_1e21_V_per_m2": -8.33, "asymmetry": 0.86, "isotope": "17O", "quadrupole_coupling_size_MHz": 5.16, "highest_NQR_line_MHz": 1.39}, "O17": {"Vzz_1e21_V_per_m2": 15.7, "asymmetry": 0.3, "isotope": "17O", "quadrupole_coupling_size_MHz": 9.71, "highest_NQR_line_MHz": 2.86}, "O18": {"Vzz_1e21_V_per_m2": 8.43, "asymmetry": 0.92, "isotope": "17O", "quadrupole_coupling_size_MHz": 5.22, "highest_NQR_line_MHz": 1.4}, "O19": {"Vzz_1e21_V_per_m2": -9.7, "asymmetry": 0.78, "isotope": "17O", "quadrupole_coupling_size_MHz": 6.0, "highest_NQR_line_MHz": 1.65}, "O20": {"Vzz_1e21_V_per_m2": 15.5, "asymmetry": 0.34, "isotope": "17O", "quadrupole_coupling_size_MHz": 9.57, "highest_NQR_line_MHz": 2.81}, "O21": {"Vzz_1e21_V_per_m2": 14.1, "asymmetry": 0.38, "isotope": "17O", "quadrupole_coupling_size_MHz": 8.71, "highest_NQR_line_MHz": 2.54}, "O22": {"Vzz_1e21_V_per_m2": 10.6, "asymmetry": 0.11, "isotope": "17O", "quadrupole_coupling_size_MHz": 6.54, "highest_NQR_line_MHz": 1.96}, "O23": {"Vzz_1e21_V_per_m2": 14.9, "asymmetry": 0.62, "isotope": "17O", "quadrupole_coupling_size_MHz": 9.23, "highest_NQR_line_MHz": 2.6}, "O24": {"Vzz_1e21_V_per_m2": 9.43, "asymmetry": 0.16, "isotope": "17O", "quadrupole_coupling_size_MHz": 5.84, "highest_NQR_line_MHz": 1.74}}}, "structure": {"cell": {"a": 8.414, "b": 8.51, "c": 8.73, "alpha": 90.64, "beta": 118.27, "gamma": 119.59}, "sites": [["Cu", "1a", 0, 0, 0], ["Cu", "1a", 0.0622, 0.7093, 0.3772], ["Fe", "1a", 0.4231, 0.8177, 0.7822], ["Fe", "1a", 0.4553, 0.3416, 0.3116], ["Fe", "1a", 0.8419, 0.5354, 0.9177], ["P", "1a", 0.3427, 0.923, 0.1081], ["P", "1a", 0.3523, 0.1462, 0.6015], ["P", "1a", 0.6289, 0.6466, 0.0995], ["P", "1a", 0.6551, 0.739, 0.617], ["P", "1a", 0.9211, 0.2244, 0.1116], ["P", "1a", 0.9247, 0.4354, 0.5898], ["Te", "1a", 0.844, 0.0493, 0.4177], ["O", "1a", 0.1309, 0.2318, 0.1783], ["O", "1a", 0.1312, 0.5865, 0.5992], ["O", "1a", 0.1498, 0.1603, 0.547], ["O", "1a", 0.1502, 0.7512, 0.0952], ["O", "1a", 0.289, 0.9494, 0.6236], ["O", "1a", 0.3079, 0.0872, 0.104], ["O", "1a", 0.3894, 0.8997, 0.9666], ["O", "1a", 0.39, 0.1619, 0.448], ["O", "1a", 0.4887, 0.5116, 0.1599], ["O", "1a", 0.4985, 0.652, 0.9104], ["O", "1a", 0.5149, 0.8015, 0.6126], ["O", "1a", 0.5297, 0.5408, 0.4949], ["O", "1a", 0.5393, 0.3115, 0.7783], ["O", "1a", 0.545, 0.9698, 0.3055], ["O", "1a", 0.7344, 0.3898, 0.4014], ["O", "1a", 0.7559, 0.0385, 0.9479], ["O", "1a", 0.7868, 0.8619, 0.2407], ["O", "1a", 0.8047, 0.6193, 0.118], ["O", "1a", 0.8205, 0.7588, 0.8154], ["O", "1a", 0.8209, 0.888, 0.5673], ["O", "1a", 0.8738, 0.2117, 0.2666], ["O", "1a", 0.9153, 0.4891, 0.7481], ["O", "1a", 0.9225, 0.2461, 0.6021], ["O", "1a", 0.9382, 0.3983, 0.0718]], "relaxed_in": "r²SCAN+U (U = 3 eV on Cu and 2.5 eV on Fe)", "starting_structure": "a calculated one from the Materials Project"}, "ground_state": {"method": "r²SCAN+U", "program": "dft", "energy_above_hull_meV_per_atom": 60, "magnetic_order": "ferrimagnetic"}, "notes_on_the_results": {"notes": ["By Löwdin's projections, Cu1's d orbitals hold 9.28 electrons, and dxy + dx²−y² − (dxz + dyz)/2 − dz² is −0.63, with z along the axis of Vzz; Cu2's d orbitals hold 9.89 electrons, and dxy + dx²−y² − (dxz + dyz)/2 − dz² is −0.03, with z along the axis of Vzz. These counts move charge from anions to cations, so they compare only between sites with like neighbours, and to about 0.03 electron. A positive imbalance makes Vzz more positive, but uneven p orbitals, which aren't counted, often outweigh it.", "Where the asymmetry is near 1, Vzz's sign and axis say little.", "The remaining notes are on the crystal's structure and ground state.", "The crystal's relaxation moved far from the starting structure.", "The crystal's relaxation began in space group R3 with 36 atoms in the primitive cell, and didn't keep that symmetry.", "The electrons with a U may settle in several states, and this is the lowest that a search found in this cell.", "The ground state's band edges weren't searched for again with spin–orbit coupling, so its gap with that may be too wide."]}, "run_times": {"this_property": ["r²SCAN+U single point with electric field gradients (36 atoms, 90 k-points, spin-polarised): 2.6 min on 16 vCPUs (AMD EPYC).", "r²SCAN+U single point (36 atoms, 90 k-points, spin-polarised): 3.4 min on 16 vCPUs (AMD EPYC).", "Together these used 96 vCPU-minutes."]}}